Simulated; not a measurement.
{"formula": "BPO4", "space_group": "I-4", "property": "point defect", "of": {"defect": "N on O's site"}, "method": {"name": "HSE06 supercell at one k-point, with the atoms held where r²SCAN left them after a search in PBEsol, and corrected for its size", "program": "VASP 6.6.1, with our DFT code for the band gap and the permittivities, and pydefect 0.10.1 for the correction", "known_error": "Only two deep acceptors' levels were checked, which were 0.06 and 0.13 eV deeper than measured."}, "notes": ["Charges from +1 to −1 were calculated, in a supercell of 78 atoms whose images lie 9.7 Å apart. There, at one mean-value k-point, away from Γ, VASP relaxed eleven defect structures with PBEsol, and then, with r²SCAN, the best at each charge that the defect held. A relaxation stops, often at its first step in the second functional, once it is predicted to gain under 4 meV more in the first or 8 meV in the second, and that gain is counted. One that runs out of steps may have up to 50 meV left. The size correction (after Kumagai and Oba) uses a static permittivity of 4.6 to 5.1 by axis.", "Each charge's spin was chosen at a k-point that splits degenerate levels, and in PBEsol unless another came close there, so a higher one may be the true one. Only the nearest neighbours are listed, so longer bonds may be left out.", "The remaining notes are on the crystal's structure and ground state.", "The gap in r²SCAN is typically 20 to 30% too narrow, by our tests."], "caution": "Some of these results are doubtful; see the notes after them.", "structure": {"cell": {"a": 4.351, "c": 6.66}, "sites": [["B", "2a", 0, 0, 0], ["P", "2c", 0, 0.5, 0.25], ["O", "8g", 0.1387, 0.2414, 0.1231]], "relaxed_in": "r²SCAN", "starting_structure": "a measured one from the Crystallography Open Database"}, "values": {"host_band_gap_eV": 9.52, "stable_charges": [1, 0, -1], "transition_levels": [{"charges": "+1/0", "above_valence_band_eV": 1.53, "below_conduction_band_eV": 7.98}, {"charges": "0/-1", "above_valence_band_eV": 3.89, "below_conduction_band_eV": 5.62}]}, "ground_state": {"method": "r²SCAN", "program": "our DFT code", "energy_above_hull_meV_per_atom": 0, "magnetic_order": "none"}, "notes_on_the_results": {"notes": ["VASP then ran HSE06 on three of the defect's structures and on the perfect cell, with the atoms held. Those are the states that were stable in r²SCAN or might become so, and the hybrid hasn't tested any other charge. The valence-band top is the perfect cell's highest level, moved by r²SCAN's step from its k-point to the true top, and the gap of 9.5 eV is HSE06's by our DFT code.", "As the Fermi level rises through the gap, the defect's charge goes from +1 to 0, then −1. (+1/0) lies 1.53 eV above the valence-band top and 7.98 eV below the conduction-band bottom. (0/−1) lies 3.89 eV above the valence-band top and 5.62 eV below the conduction-band bottom.", "Counting from the valence-band top, the study from r²SCAN's energies, in the same gap, has (+1/0) at 1.63 eV; (0/−1) at 3.93 eV.", "At a charge of −1, it has 1 B at 1.43 Å and 1 P at 1.52 Å, where O had 1 B at 1.46 Å and 1 P at 1.53 Å. At a charge of 0, with one unpaired electron and 79% of the atoms' spin on one N, it has 1 B at 1.50 Å and 1 P at 1.60 Å, where O had 1 B at 1.46 Å and 1 P at 1.53 Å. At a charge of +1, with two unpaired electrons and 78% of the atoms' spin on one N, it has 1 B at 1.58 Å and 1 P at 1.69 Å, where O had 1 B at 1.46 Å and 1 P at 1.53 Å.", "At a charge of 0, HSE06 leaves a force of 0.7 eV/Å, net of any in the perfect cell, on an atom, so that state might gain up to some tenths of an eV by relaxing.", "HSE06 often makes so wide a gap too narrow, by a few tenths of an eV or, in the widest, by over 2 eV, so levels may lie further from one edge or both than is given, and one just inside the true gap may be missed."]}, "run_times": {"this_property": ["Our DFT code, r²SCAN single point (6 atoms, 144 k-points): 3 s on 4 vCPUs (AMD EPYC).", "Our DFT code, HSE06 single point with band energies (6 atoms, 75 k-points, bands at 4 k-points): 16 s on 16 vCPUs (AMD EPYC).", "Our DFT code, r²SCAN single point with band energies (6 atoms, 7×7×7 k-mesh, bands at 4 k-points): 8 s on 4 vCPUs (AMD EPYC).", "Our DFT code, r²SCAN DFPT Γ-point phonons, permittivity and Born charges with their ground state (6 atoms, 144 k-points, further k-points of its own for the field's response): 12 s on 4 vCPUs (AMD EPYC).", "pydefect, finite-size charge corrections, 12 runs: 2 to 3 s each on 4 vCPUs (AMD EPYC), summing to 26 s.", "Its runs, timed or not, include those on the perfect crystal, and the semilocal search for the defect's structures."]}}